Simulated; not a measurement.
{"material": "amorphous Al₆₄Mg₃₆ oxide", "family": "silicate glasses and oxynitrides", "design": {"base": "Al", "second": "Mg", "second_percent": 36, "third": null, "third_percent": 0, "fourth": null, "fourth_percent": 0, "nitrogen": 0}, "nominal_atomic_percent": {"Al": 27.59, "Mg": 15.52, "O": 56.9}, "method": "One cell of this glass, which learned potentials quenched from the melt and DFT then relaxed. One cell's values scatter about the glass's. Springs kept the hot anions from pairing. So fast a quench leaves more disorder than a real glass has, and the composition may really crystallise or unmix. VASP then calculated the cells in r²SCAN+rVV10 at one k-point, without spin. A cell counts as relaxed if no force is over 0.15 eV/Å. A learned potential proposes how the ions follow a strain or a field, and directions in which it slides are pinned. That can leave one cell's modulus a fifth too high. The moduli are Voigt's averages, an upper bound. Neighbours are counted within 1.32 times the cation's usual distance to its three nearest anions, and their means are over the cations. The mean bond length averages each kind of bond's median. The formation energy is from the elements' crystals and molecules, whose runs had their own cutoff and k-meshes, with no correction. The electrons' responses are plain r²SCAN's. The spectrum is of independent electrons on a finer mesh, with the empty bands raised by HSE06's shift. Tauc's line is fitted where α is 30,000 to 200,000 per cm, and no gap is given where it ends well below the cells' lowest transitions. The index is at 633 nm, from ε∞ in a finite field, with that spectrum's dispersion.", "check_against_measurements": {"summary": "Against measurements on dense films and bulk glasses of oxides and oxynitrides, this method's mean error, and its root-mean-square error in a change, were: density 1% low and 5% (45 cases); Young's modulus 18% low and 21% (29 cases); index 1% high and 3% (34 cases); dielectric constant κ 3% low and 37% (76 cases); Tauc gap 13% low and 23% (31 cases, and 1 with no value). Over amorphous materials of all sorts, they were 1% high and 2% for 50 bond lengths, and 1% high and 13% for 53 coordination numbers. No formation energy or thermal conductivity was compared.", "properties": {"density": {"bar": "met", "least_change_taken_as_resolved": "12%"}, "Young's modulus": {"bar": "missed, with an error in a change of 21% (23% among films), against a bar of 11% and 64% for predicting no change", "least_change_taken_as_resolved": "26%"}, "refractive index": {"bar": "missed, with an error in a change of 4.1% among films, against a bar of 3.5% and 19% for predicting no change", "least_change_taken_as_resolved": "7%"}, "dielectric constant κ": {"bar": "missed, with an error in a change of 37% (45% among films), against a bar of 15% and 90% for predicting no change", "least_change_taken_as_resolved": "57%"}, "Tauc gap": {"bar": "missed, with an error in a change of 23%, against a bar of 9% and 39% for predicting no change", "least_change_taken_as_resolved": "26%"}, "mean bond length": {"bar": "missed, with an error in a change of 2.7% among films, against a bar of 2% and 22% for predicting no change", "least_change_taken_as_resolved": "4%"}, "mean coordination number": {"bar": "missed, with an error in a change of 13% (15% among films), against a bar of 10% and 69% for predicting no change", "least_change_taken_as_resolved": "17%"}}}, "atoms_in_the_cell": {"Al": 28, "Mg": 16, "O": 58}, "density_g_per_cm3": 3.098, "youngs_modulus_gpa": 147.712, "mean_coordination": 4.636, "mean_bond_length_angstrom": 1.903, "formation_energy_ev_per_atom": -3.141, "bulk_modulus_gpa": 99.389, "shear_modulus_gpa": 58.976, "failures": [], "structure_from_the_learned_potential": {"cubic_cell_side_angstrom": 10.383, "positions_angstrom": {"Al": [[2.192, 4.324, 7.298], [0.348, 9.485, 8.527], [9.418, 0.502, 3.55], [8.733, 3.21, 2.089], [4.992, 0.209, 7.216], [7.897, 6.435, 5.886], [7.998, 0.282, 8.776], [3.895, 2.407, 5.849], [0.469, 6.942, 6.552], [9.342, 5.538, 10.296], [6.907, 2.642, 6.875], [0.608, 9.886, 5.569], [2.583, 8.495, 10.178], [2.698, 1.87, 0.708], [7.674, 3.858, 4.382], [10.067, 5.843, 3.803], [1.419, 9.464, 2.539], [9.485, 8.292, 1.349], [3.357, 5.669, 9.871], [3.95, 7.668, 7.427], [6.193, 5.783, 8.428], [6.723, 9.573, 2.547], [1.223, 6.364, 1.694], [5.515, 8.847, 9.709], [4.476, 9.449, 4.74], [5.726, 1.269, 0.231], [7.996, 3.311, 9.377], [7.18, 6.858, 0.849]], "Mg": [[4.154, 7.177, 2.24], [8.405, 7.859, 8.524], [2.033, 1.255, 8.209], [5.948, 1.564, 3.727], [7.653, 9.596, 5.615], [2.414, 1.647, 3.474], [9.818, 1.996, 6.705], [10.158, 1.109, 0.706], [0.648, 3.674, 9.518], [2.951, 4.451, 3.306], [6.032, 4.374, 1.176], [4.911, 4.967, 5.743], [4.027, 9.956, 2.193], [4.914, 3.195, 8.818], [2.534, 7.104, 4.682], [6.107, 6.794, 3.887]], "O": [[0.425, 5.134, 0.709], [9.801, 1.946, 2.682], [6.418, 7.337, 9.66], [2.31, 0.388, 1.669], [4.992, 6.293, 7.226], [9.056, 4.474, 3.376], [6.838, 5.257, 5.035], [6.7, 4.022, 8.047], [7.892, 9.464, 7.568], [2.786, 8.457, 3.099], [7.656, 6.413, 7.58], [5.874, 1.555, 7.849], [9.386, 0.214, 5.303], [9.926, 7.021, 2.5], [7.466, 7.793, 4.917], [5.922, 6.283, 1.963], [3.871, 3.743, 7.056], [4.216, 8.764, 0.565], [7.789, 5.142, 0.655], [1.049, 2.977, 7.397], [10.012, 9.795, 2.144], [4.171, 5.937, 4.095], [0.912, 8.189, 5.406], [10.335, 7.853, 7.965], [4.089, 1.638, 10.021], [1.155, 0.163, 4.021], [3.041, 2.976, 1.998], [8.251, 2.863, 5.709], [5.36, 8.68, 3.304], [1.216, 8.137, 0.975], [5.767, 10.134, 5.723], [3.644, 8.339, 5.829], [3.461, 0.989, 6.815], [5.014, 5.05, 9.764], [1.94, 9.737, 9.186], [9.483, 10.106, 9.676], [4.759, 9.115, 8.164], [9.623, 6.087, 5.529], [9.313, 4.488, 8.926], [6.446, 2.813, 10.337], [5.645, 2.76, 5.408], [8.981, 7.264, 10.336], [1.894, 5.906, 6.53], [2.333, 4.559, 9.059], [0.617, 0.238, 7.187], [1.427, 5.734, 3.432], [7.014, 3.143, 2.845], [2.944, 6.085, 1.16], [4.072, 0.617, 3.951], [8.974, 2.701, 0.416], [8.356, 1.931, 8.186], [3.11, 7.236, 9.003], [5.726, 0.539, 1.833], [7.651, 8.43, 1.637], [7.611, 0.228, 3.589], [2.786, 3.097, 4.72], [6.589, 10.279, 9.867], [1.291, 1.939, 10.068]]}}, "structure_relaxed_by_dft": {"cubic_cell_side_angstrom": 10.357, "positions_angstrom": {"Al": [[2.195, 4.296, 7.27], [0.343, 9.461, 8.516], [9.395, 0.512, 3.544], [8.719, 3.214, 2.076], [4.984, 0.198, 7.21], [7.883, 6.415, 5.875], [7.975, 0.288, 8.76], [3.888, 2.383, 5.817], [0.475, 6.913, 6.549], [9.328, 5.523, 10.25], [6.898, 2.632, 6.858], [0.605, 9.857, 5.561], [2.574, 8.47, 10.155], [2.693, 1.871, 0.697], [7.641, 3.842, 4.368], [10.035, 5.836, 3.8], [1.412, 9.446, 2.54], [9.465, 8.282, 1.339], [3.344, 5.648, 9.849], [3.931, 7.647, 7.415], [6.175, 5.774, 8.404], [6.703, 9.55, 2.545], [1.213, 6.353, 1.693], [5.503, 8.822, 9.698], [4.452, 9.429, 4.738], [5.706, 1.268, 0.229], [7.974, 3.313, 9.35], [7.171, 6.839, 0.844]], "Mg": [[4.146, 7.152, 2.244], [8.376, 7.845, 8.509], [2.032, 1.237, 8.192], [5.932, 1.567, 3.697], [7.635, 9.57, 5.602], [2.398, 1.654, 3.455], [9.794, 1.994, 6.687], [10.135, 1.113, 0.711], [0.649, 3.655, 9.469], [2.937, 4.447, 3.294], [6.01, 4.364, 1.172], [4.89, 4.955, 5.725], [4.011, 9.925, 2.199], [4.907, 3.185, 8.783], [2.521, 7.084, 4.67], [6.098, 6.775, 3.88]], "O": [[0.428, 5.119, 0.704], [9.791, 1.956, 2.677], [6.404, 7.318, 9.633], [2.306, 0.397, 1.671], [4.978, 6.28, 7.199], [9.021, 4.472, 3.365], [6.815, 5.243, 5.028], [6.681, 4.015, 8.022], [7.881, 9.444, 7.549], [2.775, 8.437, 3.094], [7.638, 6.397, 7.565], [5.86, 1.551, 7.826], [9.36, 0.207, 5.288], [9.897, 7.014, 2.499], [7.467, 7.771, 4.892], [5.916, 6.263, 1.962], [3.873, 3.718, 7.031], [4.203, 8.733, 0.574], [7.765, 5.12, 0.622], [1.052, 2.953, 7.381], [9.986, 9.778, 2.147], [4.16, 5.925, 4.078], [0.898, 8.158, 5.391], [10.314, 7.827, 7.957], [4.074, 1.631, 9.981], [1.156, 0.17, 4.02], [3.048, 2.979, 1.985], [8.234, 2.847, 5.687], [5.34, 8.659, 3.303], [1.205, 8.121, 0.972], [5.753, 10.093, 5.716], [3.621, 8.316, 5.819], [3.454, 0.974, 6.797], [5.003, 5.041, 9.737], [1.938, 9.718, 9.168], [9.455, 10.079, 9.669], [4.74, 9.086, 8.158], [9.604, 6.059, 5.527], [9.3, 4.472, 8.883], [6.425, 2.81, 10.306], [5.638, 2.751, 5.378], [8.96, 7.245, 10.313], [1.902, 5.882, 6.508], [2.342, 4.523, 9.032], [0.606, 0.236, 7.176], [1.42, 5.724, 3.428], [6.994, 3.136, 2.825], [2.934, 6.074, 1.161], [4.057, 0.629, 3.95], [8.952, 2.69, 0.408], [8.336, 1.928, 8.163], [3.087, 7.211, 8.982], [5.699, 0.538, 1.83], [7.628, 8.418, 1.622], [7.59, 0.245, 3.573], [2.772, 3.097, 4.706], [6.571, 10.252, 9.846], [1.283, 1.929, 10.041]]}}, "run_times": ["melt and quench on the learned potential PET-MAD-S 1.6 (with VASP's single points, to correct its pressure), 6 runs (100 to 102 atoms): 5,595 to 12,747 s each on 4 vCPUs (AMD EPYC, Intel Xeon).", "r²SCAN+rVV10 relaxation in VASP, 6 runs (100 to 102 atoms): 162 to 537 s each on 16 vCPUs (AMD EPYC, Intel Xeon).", "r²SCAN response to a field in VASP, 4 runs (100 to 102 atoms): 729 to 1,012 s each on 16 vCPUs (AMD EPYC).", "r²SCAN+rVV10 force constants in VASP, 4 runs (100 to 102 atoms): 586 to 1,069 s each on 16 vCPUs (AMD EPYC).", "r²SCAN+rVV10 elastic constants in VASP, 6 runs (100 to 102 atoms): 600 to 1,106 s each on 16 vCPUs (AMD EPYC).", "HSE06 levels in VASP, 4 runs (100 to 102 atoms): 93 to 150 s each on 16 vCPUs (AMD EPYC, Intel Xeon).", "r²SCAN optical spectrum in VASP, 4 runs (100 to 102 atoms): 496 to 605 s each on 16 vCPUs (AMD EPYC)."]}